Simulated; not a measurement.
{"formula": "Fr2IBr", "space_group": "R-3m", "property": "band gap", "method": {"name": "HSE06, without phonons or spin–orbit coupling, but for the values that name the coupling", "program": "dft"}, "notes": ["The change that spin–orbit coupling makes to the gap is from HSE06 made self-consistent with it.", "The remaining notes are on the crystal's structure and ground state.", "Nearly all the compounds of Fr from which the hull is built are copies of like elements' compounds, so a missing competing phase is likelier than usual."], "values": {"band_gap_eV": 4.6, "gap_type": "direct", "valence_top_at": "Γ", "conduction_bottom_at": "Γ", "least_direct_gap_eV": 4.6, "band_gap_with_spin_orbit_eV": 4.25, "least_direct_gap_with_spin_orbit_eV": 4.25}, "structure": {"cell": {"a": 5.366, "c": 26.287}, "sites": [["Fr", "6c", 0, 0, 0.2439], ["I", "3a", 0, 0, 0], ["Br", "3b", 0, 0, 0.5]], "relaxed_in": "r²SCAN+rVV10", "starting_structure": "a guess, made by putting other elements into another crystal's structure, with its cell estimated from like compounds, by learned potentials and a fit to DFT's volumes"}, "ground_state": {"method": "r²SCAN+rVV10", "program": "dft", "energy_above_hull_meV_per_atom": 58, "band_gap_eV": 4.03, "band_gap_with_spin_orbit_eV": 3.71, "magnetic_order": "none"}, "notes_on_the_results": {"on_the_method": {"known_error": "In our tests on ten ionic halides to which it gave 4 to 6 eV, HSE06 was 1.1 to 2.6 eV narrower than the measured band gap."}}, "run_times": {"this_property": ["HSE06 single point with band energies (4 atoms, 36 k-points, bands at 2 k-points): 10 s on 16 vCPUs (Intel Xeon).", "HSE06 single point (4 atoms, 25 k-points): 5 s on 16 vCPUs (Intel Xeon).", "HSE06+SOC single point (4 atoms, 25 k-points): 3.2 min on 16 vCPUs (Intel Xeon).", "Together these used 56 vCPU-minutes."]}}